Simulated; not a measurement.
{"series": "Al(CH3)3Cl* + RhCl2* → Al(CH3)2Cl* + Rh(CH3)Cl2*, on the clean faces of conductors", "what_changes": "the face", "about": "These values are gathered from the members' own records, and the series may have further members that aren't given here. A pair of members is compared in the methods that have both. The methods disagree on it if two put it in opposite orders, each by more than any stated margin, and it's otherwise too close to tell if one is within that margin. Signs are counted likewise. A percentage is null where the mean size is within the margin. Agreement between methods doesn't show that they're right.", "quantities": [{"quantity": "the reaction's energy, in eV", "methods_and_checks": ["Plane-wave PAW DFT. rev-vdW-DF2 made the structures and vibrations, from starts that learned potentials proposed, and r²SCAN+rVV10, optB88-vdW and RPBE are single points on those structures. optB88-vdW is close kin to rev-vdW-DF2, so their agreement shows little, and RPBE has no dispersion, so it binds large fragments too weakly. A star marks what is adsorbed. Each fragment is alone in its cell on a clean face, where a film that grows is crowded and rough. Energies are electronic, with no zero-point energy unless they say so. Against 9 binding energies of H, O and small molecules on Ru, Rh and Ir, derived from measurements, the mean absolute error was 0.33 eV (29% of the mean size) in rev-vdW-DF2, 0.49 (43%) in r²SCAN+rVV10, 0.33 (29%) in optB88-vdW and 0.29 (25%) in RPBE. In rev-vdW-DF2, all of them were too strong. RPBE's error is mostly that of NH₃ and two alkanes, which it binds too weakly or not at all. In rev-vdW-DF2, 7 differences between them of over 0.2 eV (0.61 on average) were 25% off, and 100% had the right sign. So rev-vdW-DF2 missed our pass mark (0.2 eV and 25%, with differences under 50% off and 85% right in sign). Trends between faces are barely tested. No measured case had a halogen, a precursor or a large ligand, or was on Mo or a compound. In all 26 whole reactions that were checked against tabulated enthalpies (of metal halides, carbonyls and RuO₄), all four methods put the way from the gaseous precursor to the film too far uphill, by a mean 1.6 to 1.9 eV a molecule (47% to 57% of the mean size). Their spread doesn't show this error, and how it's shared among the steps is unknown."], "members": [{"member": "Rh(111)", "note": "Al(CH3)3Cl* has a pose 1.26 eV lower in rev-vdW-DF2 that counts as broken, though its Al–C distance is only 2.71 Å, so its energy depends on where a bond is taken to end.", "rev-vdW-DF2": -1.09, "r²SCAN+rVV10": -1.32, "optB88-vdW": -0.92, "RPBE": -0.76}, {"member": "RhAl(110)", "note": "Al(CH3)3Cl* has a pose 0.47 eV lower in rev-vdW-DF2 that counts as broken, though its Al–C distance is only 2.76 Å, so its energy depends on where a bond is taken to end.", "rev-vdW-DF2": -0.43, "r²SCAN+rVV10": -0.36, "optB88-vdW": -0.41, "RPBE": -0.58}], "agreement": {"margin": 0.05, "all methods but RPBE": {"on_each_member's_sign": {"agree": 2, "disagree": 0}, "on_each_pair's_order": {"agree": 1, "disagree": 0}}, "all methods": {"on_each_member's_sign": {"agree": 2, "disagree": 0}, "on_each_pair's_order": {"agree": 1, "disagree": 0}}, "r²SCAN+rVV10 against rev-vdW-DF2": {"on_each_member's_sign": {"agree": 2, "disagree": 0}, "on_each_pair's_order": {"agree": 1, "disagree": 0}, "mean_difference": -0.08, "mean_absolute_difference_as_percent_of_the_mean_size": 19.7, "mean_absolute_difference_in_changes_between_members_as_percent_of_their_mean_size": 45.5}, "optB88-vdW against rev-vdW-DF2": {"on_each_member's_sign": {"agree": 2, "disagree": 0}, "on_each_pair's_order": {"agree": 1, "disagree": 0}, "mean_difference": 0.095, "mean_absolute_difference_as_percent_of_the_mean_size": 12.5, "mean_absolute_difference_in_changes_between_members_as_percent_of_their_mean_size": 22.7}, "RPBE against rev-vdW-DF2": {"on_each_member's_sign": {"agree": 2, "disagree": 0}, "on_each_pair's_order": {"agree": 1, "disagree": 0}, "mean_difference": 0.09, "mean_absolute_difference_as_percent_of_the_mean_size": 31.6, "mean_absolute_difference_in_changes_between_members_as_percent_of_their_mean_size": 72.7}}}, {"quantity": "the barrier, as the rise from the reactants to the highest of them, the top and the products, in eV", "methods_and_checks": ["Plane-wave PAW DFT. rev-vdW-DF2 made the structures and vibrations, from starts that learned potentials proposed, and r²SCAN+rVV10, optB88-vdW and RPBE are single points on those structures. optB88-vdW is close kin to rev-vdW-DF2, so their agreement shows little, and RPBE has no dispersion, so it binds large fragments too weakly. A star marks what is adsorbed. Each fragment is alone in its cell on a clean face, where a film that grows is crowded and rough. Energies are electronic, with no zero-point energy unless they say so. Against 15 barriers of small molecules on Ru, Rh, Ir and NiAl, derived from measurements (three are those of functionals that match molecular beams, one of them RPBE), the mean absolute error was 0.41 eV (46% of the mean size) in rev-vdW-DF2, 0.50 (55%) in r²SCAN+rVV10, 0.35 (39%) in optB88-vdW and 0.16 (18%) in RPBE. On average rev-vdW-DF2 put the 7 from the gas 0.56 eV (77%) too low, the 5 splittings on the surface 0.29 eV (31%) too low and the 3 recombinations 0.28 eV (22%) too high. In rev-vdW-DF2, 29 differences between them of over 0.2 eV (0.87 on average) were 58% off, and 86% had the right sign. So rev-vdW-DF2 missed our pass mark (0.2 eV and 25%, with differences under 50% off and 85% right in sign). RPBE met it. Trends between faces are barely tested. No measured case had a halogen, a precursor or a large ligand, or was on Mo or a silicide. In all 26 whole reactions that were checked against tabulated enthalpies (of metal halides, carbonyls and RuO₄), all four methods put the way from the gaseous precursor to the film too far uphill, by a mean 1.6 to 1.9 eV a molecule (47% to 57% of the mean size). Their spread doesn't show this error, and how it's shared among the steps is unknown."], "members": [{"member": "Rh(111)", "note": "On the lowest proposed path DFT couldn't converge this step's saddle, so the barrier is only an estimate, which may be too high or too low. Further bonds part past its top. Al(CH3)3Cl* has a pose 1.26 eV lower in rev-vdW-DF2 that counts as broken, though its Al–C distance is only 2.71 Å, so its energy depends on where a bond is taken to end.", "rev-vdW-DF2": 0.16, "r²SCAN+rVV10": 0.17, "optB88-vdW": 0.12, "RPBE": 0.27}, {"member": "RhAl(110)", "note": "Al(CH3)3Cl* has a pose 0.47 eV lower in rev-vdW-DF2 that counts as broken, though its Al–C distance is only 2.76 Å, so its energy depends on where a bond is taken to end. ", "rev-vdW-DF2": 0.65, "r²SCAN+rVV10": 0.8, "optB88-vdW": 0.51, "RPBE": 0.38}], "agreement": {"margin": 0.05, "all methods but RPBE": {"on_each_member's_sign": {"agree": 2, "disagree": 0}, "on_each_pair's_order": {"agree": 1, "disagree": 0}}, "all methods": {"on_each_member's_sign": {"agree": 2, "disagree": 0}, "on_each_pair's_order": {"agree": 1, "disagree": 0}}, "r²SCAN+rVV10 against rev-vdW-DF2": {"on_each_member's_sign": {"agree": 2, "disagree": 0}, "on_each_pair's_order": {"agree": 1, "disagree": 0}, "mean_difference": 0.08, "mean_absolute_difference_as_percent_of_the_mean_size": 19.8, "mean_absolute_difference_in_changes_between_members_as_percent_of_their_mean_size": 28.6}, "optB88-vdW against rev-vdW-DF2": {"on_each_member's_sign": {"agree": 2, "disagree": 0}, "on_each_pair's_order": {"agree": 1, "disagree": 0}, "mean_difference": -0.09, "mean_absolute_difference_as_percent_of_the_mean_size": 22.2, "mean_absolute_difference_in_changes_between_members_as_percent_of_their_mean_size": 20.4}, "RPBE against rev-vdW-DF2": {"on_each_member's_sign": {"agree": 2, "disagree": 0}, "on_each_pair's_order": {"agree": 1, "disagree": 0}, "mean_difference": -0.08, "mean_absolute_difference_as_percent_of_the_mean_size": 46.9, "mean_absolute_difference_in_changes_between_members_as_percent_of_their_mean_size": 77.6}}}]}